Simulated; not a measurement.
{"formula": "Ag2P3", "space_group": "C2/m", "property": "electric field gradients and quadrupole couplings", "method": {"name": "r²SCAN", "program": "dft", "known_error": "In our tests on 74 crystals, 83 quadrupole couplings of various elements lay typically 10% from the measured ones, and within 25% four times in five, though small ones can be far off."}, "notes": ["The gradients are for atoms at rest. Vzz is the tensor's principal value of largest size. A site's number counts its element's sites in the structure's order."], "structure": {"cell": {"a": 5.984, "b": 14.839, "c": 4.681, "beta": 109.64}, "sites": [["Ag", "4e", 0.25, 0.25, 0], ["Ag", "4h", 0, 0.1007, 0.5], ["P", "4i", 0.32, 0, 0.0256], ["P", "8j", 0.1698, 0.3814, 0.6846]], "relaxed_in": "r²SCAN", "starting_structure": "a calculated one, made by putting other elements into a structure from the Materials Project or the Crystallography Open Database and relaxing it with the learned potential PET-OMat"}, "values": {"sites": {"Ag1": {"Vzz_1e21_V_per_m2": -21.7, "asymmetry": 0.25, "Vzz_axis": "towards a neighbouring P"}, "Ag2": {"Vzz_1e21_V_per_m2": -19.3, "asymmetry": 0.09, "Vzz_axis": "towards a neighbouring P"}, "P1": {"Vzz_1e21_V_per_m2": -7.33, "asymmetry": 0.18}, "P2": {"Vzz_1e21_V_per_m2": -9.33, "asymmetry": 0.69}}}, "ground_state": {"method": "r²SCAN", "program": "dft", "energy_above_hull_meV_per_atom": 14, "magnetic_order": "none"}, "notes_on_the_results": {"notes": ["By Löwdin's projections, Ag1's d orbitals hold 9.82 electrons, and dxy + dx²−y² − (dxz + dyz)/2 − dz² is +0.12, with z along the axis of Vzz; Ag2's d orbitals hold 9.81 electrons, and dxy + dx²−y² − (dxz + dyz)/2 − dz² is +0.10, with z along the axis of Vzz. These counts move charge from anions to cations, so they compare only between sites with like neighbours, and to about 0.03 electron. A positive imbalance makes Vzz more positive, but uneven p orbitals, which aren't counted, often outweigh it.", "The remaining notes are on the crystal's structure and ground state.", "At its size, the gap in r²SCAN is typically 20 to 40% too narrow, by our tests, and can be under half the real one."]}, "run_times": {"this_property": ["r²SCAN single point with electric field gradients (10 atoms, 240 k-points): 11 s on 4 vCPUs (AMD EPYC).", "r²SCAN single point (10 atoms, 240 k-points): 18 s on 4 vCPUs (AMD EPYC).", "Together these used 1.9 vCPU-minutes."]}}